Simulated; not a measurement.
{"series": "F between the atoms in BAs, at each charge, as a scatterer of heat", "what_changes": "the charge", "about": "These values are gathered from the members' own records, and the series may have further members that aren't given here. A pair of members is compared in the methods that have both. The methods disagree on it if two put it in opposite orders, each by more than any stated margin, and it's otherwise too close to tell if one is within that margin. Signs are counted likewise. A percentage is null where the mean size is within the margin. Agreement between methods doesn't show that they're right.", "quantities": [{"quantity": "the thermal resistivity that 1e20 defects per cm³ add at 300 K, in m K/kW", "methods_and_checks": ["Each value is from VASP's force constants in that method, our T-matrix for one defect, and phono3py's Boltzmann equation, with our own sum over the three lowest branches. HSE06 and PBEsol take part of their force constants from r²SCAN, so the three aren't independent. Scattering by free carriers is left out, and for dopants that give them the measured added resistivity is typically four times r²SCAN's. For other impurities r²SCAN's is typically off by a factor of 1.6, either way. Both missed our pass mark of 1.5. Defects nearly always lower the conductivity, so the tally of signs says little here."], "members": [{"member": "a charge of +1", "note": "It's rough in r²SCAN, for a reason that its own record gives.", "r²SCAN": 5.15}, {"member": "a charge of −1", "r²SCAN": 2.93, "HSE06": 2.74, "PBEsol": 3.05}]}, {"quantity": "the fall in the conductivity, as a mean over directions, at 300 K with 1e20 defects per cm³, in per cent", "methods_and_checks": ["Each value is from VASP's force constants in that method, our T-matrix for one defect, and phono3py's Boltzmann equation, with our own sum over the three lowest branches. HSE06 and PBEsol take part of their force constants from r²SCAN, so the three aren't independent. Scattering by free carriers is left out, and for dopants that give them the measured added resistivity is typically four times r²SCAN's. For other impurities r²SCAN's is typically off by a factor of 1.6, either way. Both missed our pass mark of 1.5. Defects nearly always lower the conductivity, so the tally of signs says little here."], "members": [{"member": "a charge of +1", "note": "It's rough in r²SCAN, for a reason that its own record gives.", "r²SCAN": 88.2}, {"member": "a charge of −1", "r²SCAN": 80.9, "HSE06": 81.6, "PBEsol": 79.2}]}]}